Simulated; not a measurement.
{"formula": "Gd2(C3H2O6)3·6H2O", "space_group": "R32", "property": "surface energy and band edges", "of": {"face": "(0 1 -1 2)", "terminations": ["H (out of HO), with HO (out of CHO) at 0.50 Å, HO (out of H2O) at 0.81 Å, O at 1.24 Å, C at 1.42 Å, H at 1.59 Å, half a plane of O at 1.77 Å and H at 2.13 Å beneath it as cut", "half a plane of O, with O at 0.82 Å, H (out of H2O) at 1.07 Å, C (out of CHO) at 1.23 Å, O (out of HO) at 1.75 Å and C at 1.87 Å beneath it as cut"]}, "method": {"name": "r²SCAN+rVV10 on a slab", "program": "dft"}, "notes": ["The cut isn't flat, but goes round some atoms.", "The cut breaks 2.4 Gd–O (2.44 to 2.46 Å) bonds per nm², besides 9.5 H···O (1.57 to 1.93 Å) hydrogen bonds, for the two new faces together.", "The slab's two sides differ, so its energy and stress are their means, and any pair of numbers is in the order of the terminations.", "The slab is bare and stoichiometric. A learned potential (PET-OMat, with Tb for Gd) chose its cut.", "The remaining notes are on the crystal's structure and ground state.", "The gap in r²SCAN+rVV10 is typically 20 to 30% too narrow, by our tests.", "r²SCAN+rVV10 can choose the wrong magnetic order, or give one to a crystal that really has none."], "caution": "Some of these results are doubtful; see the notes after them.", "structure": {"cell": {"a": 9.603, "c": 20.414}, "sites": [["Gd", "6c", 0, 0, 0.2322], ["H", "18f", 0.0282, 0.835, 0.6447], ["H", "18f", 0.0707, 0.5646, 0.7907], ["H", "18f", 0.0868, 0.8424, 0.8704], ["C", "9d", 0.4648, 0, 0], ["C", "18f", 0.0221, 0.3785, 0.0604], ["O", "18f", 0.0133, 0.8317, 0.151], ["O", "18f", 0.0377, 0.2702, 0.7613], ["O", "18f", 0.058, 0.4903, 0.2641], ["O", "18f", 0.0541, 0.856, 0.3193]], "relaxed_in": "r²SCAN+rVV10", "starting_structure": "a measured one from the Crystallography Open Database", "slab": {"atoms": 159, "thickness_A": 19.3, "surface_cell": {"a": 8.78, "b": 9.6, "gamma": 90.0}}}, "values": {"mean_surface_energy_J_per_m2": null, "ionisation_energy_eV": null, "electron_affinity_eV": null}, "ground_state": {"method": "r²SCAN+rVV10", "program": "dft", "energy_above_hull_meV_per_atom": 65, "magnetic_order": "ferromagnetic", "kind_of_order_is_decided_in_this_method": false}, "notes_on_the_results": {"notes": ["As cut, the slab has an electric field inside, from a polar cut or from charge that passes between its sides, and it wasn't relaxed. Another termination of this face needn't have one. Such a field tilts a slab's levels, and makes its energy depend on its thickness. So its figures are unreliable, and none is given as a value.", "The remaining notes are on the crystal's structure and ground state.", "The magnetic order is undecided, since the lowest states are too close to rank with confidence.", "The gap depends on the order: in r²SCAN+rVV10 and on the same k-points, another state, with opposed spins and no net moment, has a gap that is 0.06 eV wider."], "on_the_method": {"known_error": "None applies, since it gives no value."}}, "run_times": {"this_property": ["The learned potential PET-OMat, first guess at the structure, which DFT may not use (53 atoms): 14 s on 4 vCPUs (Intel Xeon).", "The learned potential PET-OMat, screening and relaxations of candidate slabs, 6 runs: from 8 s (at most 96 atoms) to 17 min (at most 200 atoms, 8 faces) on 16 vCPUs, summing to 36 min.", "r²SCAN+rVV10 single point, 22 runs (spin-polarised): from 19 s (106 atoms, 4 k-points, cell with vacuum) to 18 min (159 atoms, 42 k-points, cell with vacuum) on 16 vCPUs, summing to 81 min.", "r²SCAN+rVV10 single point (265 atoms, 24 k-points, spin-polarised, cell with vacuum): 33 min on 32 vCPUs (Intel Xeon).", "r²SCAN+rVV10 relaxation in a fixed cell, 8 runs (spin-polarised, cell with vacuum): from 52 s (106 atoms, 4 k-points, 9 steps) to 26 min (159 atoms, 2 k-points, 39 steps) on 16 vCPUs, summing to 51 min.", "r²SCAN+rVV10 single point with band energies, 5 runs (spin-polarised): from 9 s (53 atoms, 16 k-points, bands at 1 k-point) to 14 min (265 atoms, 6 k-points, bands at 14 k-points, cell with vacuum) on 16 vCPUs, summing to 25 min.", "HSE06 single point with band energies (53 atoms, 16 k-points, bands at 2 k-points, spin-polarised): 3.5 min on 16 vCPUs (Intel Xeon).", "HSE06 single point, 3 runs (106 atoms, 4 k-points, spin-polarised, cell with vacuum): 2.9 to 3.8 min each on 16 vCPUs (AMD EPYC), summing to 10 min.", "Together these used 73 vCPU-hours.", "These runs were for 6 cuts of its faces together."]}}